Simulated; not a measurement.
{"formula": "AgCrSe2", "space_group": "R-3m", "property": "relaxed structure and formation energy", "method": {"name": "r²SCAN", "program": "dft", "known_error": "On compounds other than oxides and halides in our tests, it missed measured formation enthalpies by 0.06 eV per atom and volumes by 1.6% on average. Its competing phases and elements may have used any of our builds. Put on one zero, their energies agreed within 0.13 meV per atom in nine of ten, but about one magnetic run in fifty ended in another state."}, "notes": ["A learned potential took the relaxation's first steps, and DFT finished it. No distortion of lower symmetry was looked for, except any that an order of spins or orbitals brings, so the crystal may be unstable against one.", "The hull is built from a list of measured and predicted phases of these elements, in the same method. Most of those were relaxed by a learned potential and then loosely by DFT, which in a few left the potential's cell as it was.", "In our tests the cohesive energies of 22 transition metals missed by 0.4 eV per atom on average, and a compound carries its elements' errors in proportion.", "The formation energy is relative to fcc Ag, antiferromagnetic bcc Cr and trigonal Se.", "Its gap is called direct or indirect in the zone of the magnetic cell, which is twice as large as the crystal's primitive cell and folds its bands.", "r²SCAN can choose the wrong magnetic order, or give one to a crystal that really has none."], "caution": "Some of these results are doubtful; see the notes after them.", "values": {"formation_energy_eV_per_atom": -0.569, "energy_above_hull_meV_per_atom": 11, "cohesive_energy_eV_per_atom": 3.42, "band_gap_eV": 0.8, "gap_is_direct": false, "least_direct_gap_eV": 1.36, "density_g_per_cm3": 5.78, "volume_Å3_per_atom": 22.81, "magnetic_order": "antiferromagnetic", "kind_of_order_is_decided_in_this_method": true, "net_moment_μB_per_formula_unit": 0.0, "dimensions_of_bonding": 3, "is_polar": false, "nearest_neighbours_Å": {"Ag–Se": 2.48, "Cr–Se": 2.53}, "neighbours": {"Ag": "2 Se at 2.48 Å (180° apart)", "Cr": "6 Se at 2.53 Å [CrSe₆ octahedron, angles 86 to 94°]", "Se": "1 Ag at 2.48 Å and 3 Cr at 2.53 Å"}, "shortest_distances_of_other_pairs_Å": {"Ag–Ag": 3.71, "Cr–Cr": 3.71}, "lowest_mixture_of_other_formulas": [{"formula": "Cr2Se3", "space_group": "R-3", "share_of_atoms": 0.625, "formation_energy_eV_per_atom": -0.834, "structure_is_from": "the Materials Project"}, {"formula": "Ag2Se", "space_group": "P2_12_12_1", "share_of_atoms": 0.375, "formation_energy_eV_per_atom": -0.132, "structure_is_from": "the Materials Project"}], "energy_above_that_mixture_meV_per_atom": 2}, "measured": ["Measured on AgCrSe2 (ordered layered phase, R3m): band gap 0.5 eV (single crystal, optical conductivity from reflectivity).", "Measured on AgCrSe2 (hexagonal delafossite-type, polar R3m): saturation moment per atom 0.7 μB (single crystal, in a saturating field, pulsed-field magnetization).", "Measured on CrAgSe2 (R3m): smallest direct gap 0.84 eV (film, 100 nm, optical absorption edge).", "Measured on CrAgSe2 (R3m): volume 20.66 Å³/atom (4 K, diffraction).", "Measured on CrAgSe2 (R3m): volume 20.74 Å³/atom (300 K, diffraction)."], "structure": {"cell": {"a": 3.714, "c": 22.907}, "sites": [["Ag", "3a", 0, 0, 0], ["Cr", "3b", 0, 0, 0.5], ["Se", "6c", 0, 0, 0.1081]], "relaxed_in": "r²SCAN", "before_relaxation": {"source": "a calculated one from the Alexandria database", "space_group": "R-3m", "cell": {"a": 3.733, "c": 23.029}, "sites": [["Ag", "3a", 0, 0, 0], ["Cr", "3b", 0, 0, 0.5], ["Se", "6c", 0, 0, 0.1088]]}}, "notes_on_the_results": {"notes": ["Through its 6 Se, Cr shares edges with 6 Cr. That count leaves out Ag.", "The crystal lies 11 meV per atom above another structure of this formula, a measured one (COD 9012117) in space group R3m. That structure has a formation energy of −0.580 eV per atom and 21.2 Å³ per atom, and is listed with 4 atoms in its primitive cell. On its own mesh of k-points, that structure's gap is 0.6 eV in r²SCAN (a full calculation may find another magnetic order, and a gap that differs by about 1 eV).", "Without a U, the gap in r²SCAN of a compound with moments on an open d shell can be several times too narrow."]}, "run_times": {"relaxation_and_ground_state": ["The learned potential PET-OMat, first guess at the structure, which DFT may not use (4 atoms): 10 s on 4 vCPUs (Intel Xeon).", "r²SCAN single point, 10 runs: from 6 s (4 atoms, 100 k-points, spin-polarised) to 16 s (8 atoms, 128 k-points, spin-polarised, light settings) on 4 vCPUs (AMD EPYC), summing to 1.8 min.", "r²SCAN single point, 3 runs (16 atoms, 64 k-points, spin-polarised, light settings): 11 to 17 s each on 16 vCPUs (AMD EPYC), summing to 40 s.", "r²SCAN relaxation (4 atoms, 256 k-points, spin-polarised, 6 steps): 14 s on 4 vCPUs (AMD EPYC).", "r²SCAN single point with band energies (8 atoms, 200 k-points, bands at 89 k-points, spin-polarised): 13 s on 16 vCPUs (AMD EPYC).", "r²SCAN single point with band energies, 2 runs (8 atoms, 200 k-points, spin-polarised): 18 s (bands at 33 k-points) and 28 s (bands at 35 k-points) on 4 vCPUs (AMD EPYC).", "Together these used 26 vCPU-minutes."]}}